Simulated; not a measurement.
{"formula": "SnS2", "space_group": "P6_3/mmc", "property": "relaxed structure and formation energy", "method": {"name": "r²SCAN+rVV10", "program": "dft", "known_error": "On layered crystals in our tests, it missed measured formation enthalpies by 0.08 eV per atom and volumes by 1.9% on average. Its competing phases and elements may have used any of our builds. Put on one zero, their energies agreed within 0.13 meV per atom in nine of ten, but about one magnetic run in fifty ended in another state."}, "notes": ["A learned potential took the relaxation's first steps, and DFT finished it. No distortion of lower symmetry was looked for, except any that an order of spins or orbitals brings, so the crystal may be unstable against one.", "The values with spin–orbit coupling rest on a further run, with no atom moved. All the others leave it out.", "The hull is built from a list of measured and predicted phases of these elements, in the same method. Most of those were relaxed by a learned potential and then loosely by DFT, which in a few left the potential's cell as it was.", "The formation energy is relative to grey Sn and orthorhombic S₈.", "The gap in r²SCAN+rVV10 is typically 20 to 30% too narrow, by our tests."], "caution": "Some of these results are doubtful; see the notes after them.", "structure": {"cell": {"a": 3.652, "c": 13.408}, "sites": [["Sn", "2a", 0, 0, 0], ["S", "4f", "1/3", "2/3", 0.1095]], "relaxed_in": "r²SCAN+rVV10", "before_relaxation": {"source": "a calculated one from the Open Quantum Materials Database", "space_group": "P6_3/mmc", "cell": {"a": 3.689, "c": 18.201}, "sites": [["Sn", "2a", 0, 0, 0], ["S", "4f", "1/3", "2/3", 0.0814]]}}, "values": {"formation_energy_eV_per_atom": -0.495, "energy_above_hull_meV_per_atom": 26, "cohesive_energy_eV_per_atom": 3.7, "band_gap_eV": 1.7, "gap_is_direct": false, "least_direct_gap_eV": 1.92, "density_g_per_cm3": 3.92, "volume_Å3_per_atom": 25.81, "magnetic_order": "none", "formation_energy_with_spin_orbit_eV_per_atom": -0.49, "band_gap_with_spin_orbit_eV": 1.7, "least_direct_gap_with_spin_orbit_eV": 1.92, "dimensions_of_bonding": 2, "is_polar": false, "nearest_neighbours_Å": {"Sn–S": 2.57}, "neighbours": {"Sn": "6 S at 2.57 Å [SnS₆ octahedron]", "S": "3 Sn at 2.57 Å"}, "shortest_distances_of_other_pairs_Å": {"Sn–Sn": 3.65}, "lowest_mixture_of_other_formulas": [{"formula": "Sn2S3", "space_group": "Pnma", "share_of_atoms": 0.833, "formation_energy_eV_per_atom": -0.523, "structure_is_from": "the Materials Project"}, {"formula": "S", "share_of_atoms": 0.167}], "energy_above_that_mixture_meV_per_atom": -60}, "measured": ["Measured on SnS2 (P-3m1): band gap 2.34 eV (indirect absorption edge at 5-300 K).", "Measured on SnS2 (P-3m1): band gap 2.1 eV (n-type).", "Measured on SnS2 (P-3m1): cohesive energy 3.49 eV per atom (heats of formation).", "Measured on SnS2 (hexagonal, P-3m1): density 4.51 g/cm³.", "Measured on SnS2 (P-3m1): density 4.5 g/cm³ (288 to 298 K).", "Measured on SnS2 (P-3m1): formation enthalpy -167 kJ/mol, or -0.577 eV/atom (298 K).", "Measured on SnS2 (P-3m1): formation enthalpy -167 kJ/mol (298 K).", "Measured on SnS2 (P-3m1): optical gap 2.29 eV (300 K, piezoreflectance).", "Measured on SnS2 (CdI2 type (C6), P-3m1): smallest direct gap 2.88 eV (direct transition, optical absorption).", "Measured on SnS2 (CdI2 type, P-3m1): smallest direct gap 2.88 eV (single crystal, forbidden direct transitions, optical absorption)."], "notes_on_the_results": {"notes": ["In a separate calculation of its elastic constants at 0 K, a strain lowered the structure's energy, so it came out mechanically unstable. These values are for it undistorted.", "The crystal's relaxation moved far from the starting structure.", "Through its 6 S, Sn shares edges with 6 Sn.", "The strongest bonds, judged by their lengths, form layers, and the shortest contact between those is S–S at 3.77 Å.", "The crystal lies 26 meV per atom above another structure of this formula, a measured one (COD 7038079) in space group P-3m1. That structure has a formation energy of −0.521 eV per atom and 23.1 Å³ per atom, and is listed with 3 atoms in its primitive cell. On its own mesh of k-points, that structure's gap is 1.8 eV in r²SCAN+rVV10.", "No moments survive from a start with parallel spins.", "The band gap is indirect, from a point near k = (0.2, 0.2, 0) to M. The least direct gap lies at M. Here k is in the reciprocal axes of the conventional cell."]}, "run_times": {"relaxation_and_ground_state": ["The learned potential PET-MAD, first guess at the structure, which DFT may not use (6 atoms): 10 s on 4 vCPUs (Intel Xeon).", "r²SCAN+rVV10 single point, 2 runs (6 atoms, 72 k-points): 5 s and 8 s (spin-polarised) on 4 vCPUs (AMD EPYC).", "r²SCAN+rVV10 relaxation, 3 runs (6 atoms): from 6 s (98 k-points, 4 steps) to 15 s (72 k-points, 10 steps) on 4 vCPUs (AMD EPYC), summing to 32 s.", "r²SCAN+rVV10 single point with band energies, 3 runs (6 atoms, 98 k-points): from 6 s (bands at 18 k-points) to 8 s (bands at 57 k-points) on 4 vCPUs (AMD EPYC), summing to 21 s.", "r²SCAN+rVV10+SOC single point with band energies (6 atoms, 72 k-points, bands at 10 k-points): 10 s on 4 vCPUs (AMD EPYC).", "Together these used 5.7 vCPU-minutes."]}}